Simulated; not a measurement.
{"material": "amorphous Ge₃₁Sb₂₃As₈Te₃₈", "family": "selector and phase-change alloys", "design": {"base": "Te", "second": "Ge", "second_percent": 31, "third": "Sb", "third_percent": 23, "fourth": "As", "fourth_percent": 8}, "nominal_atomic_percent": {"As": 8.0, "Ge": 31.0, "Sb": 23.0, "Te": 38.0}, "method": "One cell of this glass, which learned potentials quenched from the melt and DFT then relaxed. One cell's values scatter about the glass's. The melts were cooled under a load, which was chosen to bring six trial glasses near their measured densities. So fast a quench leaves more disorder than a real glass has, and the composition may really crystallise or unmix. VASP then calculated the cells in r²SCAN+rVV10 at one k-point, without spin. A cell counts as relaxed if no force is over 0.15 eV/Å. A learned potential proposes how the ions follow a strain or a field, and directions in which it slides are pinned. That can leave one cell's modulus a fifth too high. The moduli are Voigt's averages, an upper bound. Neighbours are counted within 0.4 Å of the sum of their covalent radii but not across four-membered rings, and their means are over the atoms. The mean bond length averages each kind of bond's median. The formation energy is from the elements' crystals and molecules, whose runs had their own cutoff and k-meshes, with no correction. The electrons' responses are plain r²SCAN's. The spectrum is of independent electrons on a finer mesh, with the empty bands raised by HSE06's shift. Tauc's line is fitted where α is 100,000 to 400,000 per cm. The index is at 1550 nm, from that spectrum alone. The index leaves out the defects' absorption, below the Tauc gap or under 0.25 eV in r²SCAN. A nearly gapless cell's index can be a fifth from the others'.", "check_against_measurements": {"summary": "Against measurements on chalcogenide films and glasses, this method's mean error, and its root-mean-square error in a change, were: density 3% low and 4% (32 cases, and 1 with no value); Young's modulus 14% low and 20% (32 cases); index 7% high and 11% (18 cases); dielectric constant κ 4% high and 24% (8 cases, and 2 with no value); Tauc gap 22% low and 29% (27 cases). Over amorphous materials of all sorts, they were 1% high and 2% for 50 bond lengths, and 1% high and 13% for 53 coordination numbers. Between like materials the Tauc gap did no better than predicting no change. There were too few cases to judge dielectric constant κ. No formation energy or thermal conductivity was compared.", "properties": {"density": {"bar": "met", "least_change_taken_as_resolved": "10%"}, "Young's modulus": {"bar": "missed, with an error in a change of 20%, against a bar of 13% and 44% for predicting no change", "least_change_taken_as_resolved": "22%"}, "refractive index": {"bar": "missed, with an error in a change of 11%, against a bar of 3.5% and 22% for predicting no change", "least_change_taken_as_resolved": "13%"}, "mean bond length": {"bar": "missed, with an error in a change of 2.7% among films, against a bar of 2% and 22% for predicting no change", "least_change_taken_as_resolved": "4%"}, "mean coordination number": {"bar": "missed, with an error in a change of 13% (15% among films), against a bar of 10% and 69% for predicting no change", "least_change_taken_as_resolved": "17%"}}, "failed": {"Tauc gap, between like materials": "an error in a change of 29%, against a bar of 9% and 24% for predicting no change"}}, "atoms_in_the_cell": {"As": 8, "Ge": 32, "Sb": 24, "Te": 39}, "density_g_per_cm3": 5.685, "youngs_modulus_gpa": 30.121, "mean_coordination": 2.99, "mean_bond_length_angstrom": 2.723, "formation_energy_ev_per_atom": 0.078, "bulk_modulus_gpa": 24.729, "shear_modulus_gpa": 11.612, "failures": [], "structure_from_the_learned_potential": {"cubic_cell_side_angstrom": 14.599, "positions_angstrom": {"As": [[13.989, 6.655, 2.238], [6.715, 14.46, 1.789], [6.912, 14.079, 13.931], [8.627, 10.494, 13.335], [7.759, 12.222, 2.193], [2.967, 3.274, 8.307], [10.044, 12.877, 1.482], [6.813, 2.743, 14.364]], "Ge": [[9.618, 7.048, 12.926], [1.035, 11.538, 5.055], [13.291, 0.807, 4.314], [11.868, 3.433, 12.91], [1.945, 12.42, 11.143], [10.621, 4.756, 9.21], [11.946, 6.926, 5.592], [13.571, 0.285, 12.441], [9.31, 10.758, 10.841], [7.899, 8.314, 14.174], [6.914, 7.506, 3.51], [0.523, 11.014, 2.705], [13.559, 9.094, 2.434], [10.914, 13.603, 8.079], [4.167, 11.882, 12.046], [9.806, 0.015, 14.144], [10.294, 10.638, 0.528], [8.302, 1.472, 10.71], [10.278, 14.593, 10.264], [12.325, 8.107, 9.054], [2.638, 8.084, 11.421], [5.597, 11.109, 10.265], [13.299, 4.752, 4.732], [9.563, 4.274, 1.788], [4.63, 10.014, 4.558], [3.657, 13.644, 7.878], [4.758, 14.174, 12.735], [4.804, 10.424, 13.896], [4.542, 12.525, 4.47], [7.406, 11.511, 7.335], [6.859, 11.698, 14.54], [5.979, 3.978, 3.155]], "Sb": [[4.454, 2.602, 6.225], [13.599, 13.639, 8.286], [6.466, 4.564, 6.859], [2.629, 0.393, 14.26], [7.998, 3.171, 4.806], [13.654, 12.882, 1.572], [1.507, 5.568, 7.182], [5.517, 8.003, 12.891], [5.577, 1.221, 10.776], [2.431, 13.818, 5.502], [9.12, 2.943, 12.778], [1.977, 6.347, 3.025], [4.467, 5.094, 9.527], [3.1, 4.937, 0.686], [11.749, 13.216, 4.324], [5.903, 0.544, 7.66], [13.239, 11.567, 6.271], [0.893, 12.732, 13.658], [14.197, 6.473, 14.164], [0.234, 4.332, 9.446], [14.511, 1.321, 6.673], [1.059, 10.976, 9.134], [0.471, 3.745, 0.433], [2.527, 10.768, 0.824]], "Te": [[11.561, 9.351, 4.11], [11.09, 8.75, 11.613], [4.027, 13.024, 1.919], [4.121, 2.532, 2.071], [9.271, 5.609, 4.165], [12.832, 3.572, 7.195], [0.655, 0.378, 2.633], [2.282, 9.258, 5.496], [11.934, 2.908, 3.444], [6.718, 8.737, 10.39], [3.476, 7.365, 8.168], [1.202, 3.865, 4.173], [9.174, 8.676, 1.919], [6.747, 9.061, 5.775], [11.032, 12.791, 11.96], [5.089, 3.448, 12.542], [2.088, 7.898, 14.181], [2.31, 0.114, 9.886], [2.283, 5.421, 11.412], [6.869, 13.541, 5.362], [12.862, 5.952, 10.667], [8.934, 1.336, 2.032], [4.107, 11.034, 8.118], [12.749, 9.869, 0.013], [12.284, 1.285, 0.009], [7.05, 5.155, 0.948], [4.94, 5.876, 4.658], [12.242, 1.742, 10.443], [1.033, 2.223, 12.598], [10.116, 11.14, 7.6], [10.042, 7.037, 7.772], [14.113, 7.852, 6.896], [8.545, 2.749, 8.424], [11.14, 5.763, 0.053], [8.591, 5.34, 11.215], [4.765, 8.908, 2.222], [10.181, 0.396, 6.053], [0.169, 9.072, 10.914], [7.338, 12.959, 9.846]]}}, "structure_relaxed_by_dft": {"cubic_cell_side_angstrom": 14.676, "positions_angstrom": {"As": [[14.034, 6.684, 2.264], [6.643, 14.563, 1.703], [6.869, 14.112, 13.944], [8.627, 10.528, 13.413], [7.695, 12.333, 2.208], [3.118, 3.352, 8.306], [10.002, 12.913, 1.584], [6.964, 2.801, 14.392]], "Ge": [[9.657, 7.079, 13.05], [1.115, 11.613, 5.104], [13.317, 0.863, 4.399], [11.932, 3.405, 13.075], [1.866, 12.577, 11.162], [10.767, 4.77, 9.245], [11.88, 7.045, 5.626], [13.622, 0.269, 12.568], [9.417, 10.786, 10.949], [7.882, 8.35, 14.257], [6.862, 7.395, 3.529], [0.494, 11.07, 2.767], [13.582, 9.147, 2.444], [10.944, 13.756, 8.127], [4.08, 11.979, 12.089], [9.873, 14.588, 14.255], [10.282, 10.695, 0.563], [8.302, 1.406, 10.823], [10.379, 14.672, 10.404], [12.494, 8.217, 9.039], [2.83, 8.095, 11.169], [5.596, 11.202, 10.367], [13.312, 4.887, 4.701], [9.593, 4.437, 1.916], [4.639, 10.008, 4.601], [3.68, 13.756, 7.902], [4.701, 14.257, 12.799], [4.759, 10.496, 13.916], [4.648, 12.51, 4.472], [7.617, 11.466, 7.353], [6.831, 11.752, 14.612], [5.965, 3.964, 3.22]], "Sb": [[4.609, 2.565, 6.246], [13.631, 13.795, 8.256], [6.671, 4.423, 6.978], [2.529, 0.346, 14.291], [8.119, 3.225, 4.755], [13.736, 13.005, 1.701], [1.856, 5.558, 7.135], [5.448, 8.042, 12.974], [5.548, 1.17, 10.814], [2.565, 13.863, 5.442], [9.161, 3.007, 12.811], [1.957, 6.359, 3.082], [4.653, 5.085, 9.667], [3.104, 4.952, 0.752], [11.875, 13.277, 4.282], [6.038, 0.464, 7.676], [13.35, 11.692, 6.261], [0.781, 12.782, 13.661], [14.307, 6.543, 14.251], [0.242, 4.365, 9.298], [14.525, 1.42, 6.737], [1.203, 11.14, 9.032], [0.478, 3.819, 0.453], [2.547, 10.754, 0.852]], "Te": [[11.569, 9.478, 4.071], [11.101, 8.702, 11.62], [3.905, 13.067, 1.964], [4.104, 2.55, 2.107], [9.185, 5.797, 4.312], [12.781, 3.646, 7.181], [0.633, 0.423, 2.762], [2.301, 9.314, 5.663], [11.922, 2.938, 3.456], [6.818, 8.878, 10.585], [3.758, 7.481, 8.4], [1.172, 3.893, 4.418], [9.164, 8.746, 1.945], [6.853, 9.082, 5.7], [11.258, 12.762, 11.967], [5.074, 3.368, 12.58], [2.096, 7.941, 14.139], [2.361, 0.212, 9.926], [2.311, 5.464, 11.376], [6.983, 13.529, 5.395], [13.024, 6.009, 10.624], [8.845, 1.392, 1.831], [4.083, 11.11, 8.187], [12.743, 9.909, 0.031], [12.297, 1.239, 0.084], [7.004, 5.214, 1.046], [4.928, 5.842, 4.767], [12.299, 1.81, 10.578], [0.923, 2.296, 12.689], [10.299, 11.208, 7.742], [10.104, 7.104, 7.928], [14.124, 7.797, 6.901], [8.692, 2.61, 8.467], [11.172, 5.78, 0.12], [8.707, 5.346, 11.272], [4.554, 8.901, 2.233], [10.174, 0.375, 6.045], [0.338, 9.061, 10.656], [7.404, 12.95, 9.81]]}}, "run_times": ["melt and quench on a learned NEP in LAMMPS, and an anneal on PET-MAD-S 1.6, 6 runs (97 to 103 atoms): 1,076 to 1,199 s each on 4 vCPUs (AMD EPYC).", "r²SCAN+rVV10 relaxation in VASP, 6 runs (97 to 103 atoms): 390 to 1,689 s each on 16 vCPUs (AMD EPYC, Intel Xeon).", "r²SCAN response to a field in VASP, 3 runs (97 to 103 atoms): 2,262 to 5,616 s each on 16 vCPUs (AMD EPYC, Intel Xeon).", "r²SCAN+rVV10 force constants in VASP, 3 runs (97 to 103 atoms): 527 to 997 s each on 16 vCPUs (AMD EPYC).", "r²SCAN+rVV10 elastic constants in VASP, 6 runs (97 to 103 atoms): 700 to 2,119 s each on 16 vCPUs (AMD EPYC, Intel Xeon).", "HSE06 levels in VASP, 4 runs (97 to 103 atoms): 156 to 241 s each on 16 vCPUs (AMD EPYC, Intel Xeon).", "r²SCAN optical spectrum in VASP, 4 runs (97 to 103 atoms): 590 to 927 s each on 16 vCPUs (AMD EPYC).", "r²SCAN response to a field in VASP, with no result: 89 s on 16 vCPUs (AMD EPYC)."]}